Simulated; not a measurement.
{"formula": "CsSrMn2Br8", "space_group": "P-3", "property": "plasma frequency and Fermi velocity", "method": {"name": "r²SCAN+U+rVV10 (U = 1.7 eV on Mn)", "program": "The DFT code and BoltzTraP2 26.3.1", "known_error": "In our tests on 28 metals, its plasma frequencies missed the measured ones by 13% in the median and were mostly too high, most of all in the magnets Fe and FeSn, at 1.7 and 2.6 times the measured."}, "notes": ["BoltzTraP2 interpolated the bands from 266 irreducible k-points. The sums over the Fermi surface are at 300 K, without spin–orbit coupling. The plasma frequency is Drude's, unscreened. All electrons are taken to have one mean free path λ, which isn't calculated. Correlations that make electrons heavier are left out.", "These figures depend on the U, and this method can leave a real Mott insulator metallic.", "These are the figures of the magnetic order that is given, and can change much with that order.", "The remaining notes are on the crystal's structure and ground state.", "r²SCAN+U+rVV10 can choose the wrong magnetic order, or give one to a crystal that really has none."], "caution": "The crystal's structure or ground state is in some doubt; see the notes after the results.", "structure": {"cell": {"a": 6.853, "c": 10.169}, "sites": [["Cs", "1a", 0, 0, 0], ["Sr", "1b", 0, 0, 0.5], ["Mn", "2d", "1/3", "2/3", 0.2383], ["Br", "2d", "1/3", "2/3", -0.0021], ["Br", "6g", 0.0194, 0.3523, 0.6867]], "relaxed_in": "r²SCAN+U+rVV10 (U = 1.7 eV on Mn)", "starting_structure": "a calculated one from the Alexandria database"}, "values": {"plasma_frequency_eV": 0.71, "rms_fermi_velocity_1e5_m_per_s": 0.89, "resistivity_times_mean_free_path_1e-16_ohm_m2": 95.9, "lowest_plasma_frequency_eV": 0.47, "highest_plasma_frequency_eV": 0.8, "resistivity_times_mean_free_path_along_best_axis_1e-16_ohm_m2": 75.3, "resistivity_times_mean_free_path_along_worst_axis_1e-16_ohm_m2": 211, "spin_polarisation_of_current_percent": 100}, "ground_state": {"method": "r²SCAN+U+rVV10", "program": "dft", "energy_above_hull_meV_per_atom": 125, "magnetic_order": "ferromagnetic"}, "notes_on_the_results": {"notes": ["The plasma frequency is 0.80 eV in the ab plane and 0.47 along c, with a root mean square of 0.71.", "The resistivity times λ is 75.3 × 10⁻¹⁶ Ω m² in the ab plane and 211 along c, with a harmonic mean of 95.9.", "The mean plasma frequency is 0.71 eV for the majority spin and 0.00 eV for the minority spin, which add in squares. In these sums the two spins have 0.84 and 0.00 states per eV and atom. With one relaxation time, the current's spin polarisation is 100%, in favour of the majority spin.", "The remaining notes are on the crystal's structure and ground state.", "The ground state's Fermi level lies about 0.2 eV below a gap of about 4.0 eV, with 1 hole between them for every 12 atoms.", "The crystal comes out as a metal with its U, which suits insulators: a U favours moments, and an order of charges or orbitals that would open a gap can be missed."]}, "run_times": {"this_property": ["r²SCAN+U+rVV10 single point with band energies, 5 runs (12 atoms, 288 k-points, spin-polarised): from 33 s (bands at 38 k-points) to 1.9 min (bands at 320 k-points) on 16 vCPUs (Intel Xeon), summing to 5.9 min.", "BoltzTraP2, band interpolation and Boltzmann transport, 3 runs (12 atoms, 8 bands): from 4 s (266 irreducible k-points) to 5 s (116 irreducible k-points) on 4 vCPUs (AMD EPYC), summing to 14 s.", "Together these used 95 vCPU-minutes."]}}